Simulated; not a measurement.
{"formula": "C21H14N2O2", "space_group": "P-1", "property": "relaxed structure and formation energy", "method": {"name": "r²SCAN+rVV10", "program": "dft", "known_error": "On molecular and organic crystals with hydrogen in our tests, none with a Hubbard U, it put 14 formation energies 0.1 eV per atom below their measured enthalpies, and made volumes 5% too small, on average. Its competing phases and elements may have used any of our builds. Put on one zero, their energies agreed within 0.13 meV per atom in nine of ten, but about one magnetic run in fifty ended in another state."}, "notes": ["The hull is built from a list of measured and predicted phases of these elements, in the same method. Most of those were relaxed by a learned potential and then loosely by DFT, which in a few left the potential's cell as it was.", "The formation energy leaves out zero-point energy, which matters with so much hydrogen.", "The cohesive energy is relative to free atoms, and not to free molecules.", "An organic compound can lie far above the hull and still keep, since its bonds change only over high barriers.", "The groups are judged by their atoms' distances, and leave out bonds to metals.", "A label such as C1 counts that element's sites, in the structure's order.", "The formation energy is relative to graphite, H₂ molecules, O₂ molecules and N₂ molecules.", "Our list of phases has no other structure of this formula, so none was compared."], "caution": "Some of these results are doubtful; see the notes after them.", "values": {"formation_energy_eV_per_atom": 0.013, "energy_above_hull_meV_per_atom": 289, "cohesive_energy_eV_per_atom": 5.37, "band_gap_eV": 1.3, "gap_is_direct": false, "least_direct_gap_eV": 1.36, "density_g_per_cm3": 1.45, "volume_Å3_per_atom": 9.58, "magnetic_order": "none", "covalent_groups_of_non_metals_per_formula_unit": {"C21H14N2O2": 1}, "dimensions_of_bonding": 0, "is_polar": false, "nearest_neighbours_Å": {"C–H": 1.08, "O–N": 1.23, "C–N": 1.29, "C–C": 1.36}, "neighbours": {"C1 and C8": "2 C at 1.39 to 1.41 Å and 1 N at 1.38 to 1.44 Å", "C2, C3, C4, C5, C6, C7, C10, C11, C12, C15, C16, C20 and C21": "1 H at 1.08 to 1.09 Å and 2 C at 1.36 to 1.42 Å (C–C–C 119 to 122°)", "C9, C13, C14, C17 and C19": "3 C at 1.39 to 1.45 Å", "C18": "1 H at 1.09 Å, 1 N at 1.29 Å and 1 C at 1.45 Å (N–C–C 126°)", "H1, H2, H3, H4, H5, H6, H7, H8, H9, H10, H11, H12, H13 and H14": "1 C at 1.08 to 1.09 Å", "O1 and O2": "1 N at 1.23 to 1.24 Å", "N1": "2 O at 1.23 and 1.24 Å (123° apart) and 1 C at 1.44 Å", "N2": "2 C at 1.29 and 1.38 Å (119° apart)"}, "lowest_mixture_of_other_formulas": [{"formula": "C", "share_of_atoms": 0.513}, {"formula": "NH3·H2O", "space_group": "Pbca", "share_of_atoms": 0.359, "formation_energy_eV_per_atom": -0.675}, {"formula": "CH4", "space_group": "I-43m", "share_of_atoms": 0.128, "formation_energy_eV_per_atom": -0.258, "structure_is_from": "the Materials Project"}], "energy_above_that_mixture_meV_per_atom": 289}, "structure": {"cell": {"a": 8.212, "b": 8.629, "c": 11.226, "alpha": 76.77, "beta": 83.88, "gamma": 75.1}, "sites": [["C", "2i", -0.0045, 0.2876, 0.0636], ["C", "2i", 0.0427, 0.7202, 0.8115], ["C", "2i", 0.0783, 0.2906, 0.2603], ["C", "2i", 0.1525, 0.3047, 0.0099], ["C", "2i", 0.1665, 0.7045, 0.4155], ["C", "2i", 0.1844, 0.862, 0.384], ["C", "2i", 0.2225, 0.4349, 0.5516], ["C", "2i", 0.2356, 0.3152, 0.208], ["C", "2i", 0.2493, 0.5923, 0.5168], ["C", "2i", 0.2719, 0.3193, 0.082], ["C", "2i", 0.2872, 0.9134, 0.4529], ["C", "2i", 0.2708, 0.1609, 0.682], ["C", "2i", 0.3004, 0.3208, 0.6502], ["C", "2i", 0.3603, 0.6412, 0.5842], ["C", "2i", 0.3738, 0.8066, 0.5487], ["C", "2i", 0.3551, 0.0446, 0.7734], ["C", "2i", 0.4171, 0.3638, 0.7165], ["C", "2i", 0.4338, 0.4407, 0.2471], ["C", "2i", 0.4458, 0.525, 0.6833], ["C", "2i", 0.4943, 0.763, 0.1918], ["C", "2i", 0.475, 0.0837, 0.8355], ["H", "2i", 0.0522, 0.2826, 0.3578], ["H", "2i", 0.0907, 0.6616, 0.3626], ["H", "2i", 0.1221, 0.9465, 0.3059], ["H", "2i", 0.1654, 0.7344, 0.7725], ["H", "2i", 0.1403, 0.3996, 0.4987], ["H", "2i", 0.178, 0.3085, 0.9129], ["H", "2i", 0.1816, 0.133, 0.6304], ["H", "2i", 0.3011, 0.0387, 0.428], ["H", "2i", 0.3332, 0.9224, 0.7978], ["H", "2i", 0.3952, 0.3318, 0.0419], ["H", "2i", 0.3971, 0.7427, 0.1438], ["H", "2i", 0.4088, 0.5219, 0.1575], ["H", "2i", 0.4548, 0.8479, 0.5978], ["H", "2i", 0.4533, 1.0103, 0.0952], ["O", "2i", 0.0959, 0.724, 0.1205], ["O", "2i", 0.2777, 0.7118, 0.9659], ["N", "2i", 0.1332, 0.7175, 0.0124], ["N", "2i", 0.3484, 0.3307, 0.2852]], "relaxed_in": "r²SCAN+rVV10", "before_relaxation": {"source": "a measured one from the Crystallography Open Database", "space_group": "P-1", "cell": {"a": 8.363, "b": 8.905, "c": 11.512, "alpha": 75.23, "beta": 84.54, "gamma": 75.05}, "sites": [["C", "2i", 0.0064, 0.2831, 0.0684], ["C", "2i", 0.0355, 0.7085, 0.8158], ["C", "2i", 0.0797, 0.3094, 0.253], ["C", "2i", 0.1581, 0.2946, 0.0174], ["C", "2i", 0.1657, 0.7116, 0.4241], ["C", "2i", 0.1794, 0.8636, 0.395], ["C", "2i", 0.2314, 0.4409, 0.5551], ["C", "2i", 0.2334, 0.3233, 0.2058], ["C", "2i", 0.2524, 0.5973, 0.5211], ["C", "2i", 0.2737, 0.3141, 0.0872], ["C", "2i", 0.283, 0.9104, 0.4619], ["C", "2i", 0.2885, 0.1686, 0.6829], ["C", "2i", 0.3125, 0.3275, 0.6501], ["C", "2i", 0.3618, 0.6421, 0.5868], ["C", "2i", 0.371, 0.805, 0.5525], ["C", "2i", 0.373, 0.057, 0.7726], ["C", "2i", 0.4268, 0.3677, 0.7152], ["C", "2i", 0.4302, 0.4398, 0.2479], ["C", "2i", 0.4501, 0.5265, 0.6825], ["C", "2i", 0.4861, 0.7566, 0.1929], ["C", "2i", 0.4872, 0.0948, 0.8341], ["H", "2i", 0.0533, 0.3123, 0.3328], ["H", "2i", 0.0979, 0.6808, 0.3798], ["H", "2i", 0.1211, 0.9375, 0.3312], ["H", "2i", 0.1407, 0.7147, 0.7841], ["H", "2i", 0.1599, 0.4125, 0.5121], ["H", "2i", 0.1832, 0.2895, 0.9378], ["H", "2i", 0.2134, 0.1421, 0.6417], ["H", "2i", 0.2904, 0.0164, 0.4427], ["H", "2i", 0.3553, 0.9545, 0.7936], ["H", "2i", 0.3786, 0.3209, 0.0549], ["H", "2i", 0.4088, 0.7354, 0.1502], ["H", "2i", 0.4165, 0.4995, 0.1689], ["H", "2i", 0.4395, 0.8393, 0.5939], ["H", "2i", 0.4537, 0.984, 0.105], ["O", "2i", 0.0791, 0.7499, 0.1057], ["O", "2i", 0.2591, 0.7269, 0.9629], ["N", "2i", 0.1188, 0.7349, 0.0045], ["N", "2i", 0.3453, 0.3398, 0.2837]]}}, "measured": ["Measured at an unlisted temperature: a = 8.363 Å, b = 8.905 Å, c = 11.512 Å, α = 75.23°, β = 84.54° and γ = 75.05° (Geetha et al., Acta Crystallographica E, 2011; COD 2231934). The relaxed volume is 6.6% smaller. In the measured cell, the relaxed fractional coordinates put every atom but H within 0.27 Å of its measured place, and every H within 0.37 Å. A measured place of H is often rough, above all where it was found with X-rays, which hardly see H and put it too near the atom that it is bonded to. One C atom's 2 nearest C in the measured crystal lie at a mean of 1.36 Å, and in the relaxed one the same atoms lie at a mean of 1.39 Å. Either the calculation or the measurement may be at fault, since published coordinates are often much less sure than the cell."], "notes_on_the_results": {"notes": ["DFT reaches this structure both by itself and after a learned potential has taken the relaxation's first steps. No distortion of lower symmetry was looked for, except any that an order of spins or orbitals brings, so the crystal may be unstable against one.", "Its volume ends 7% smaller than in the measured structure from which it began. The calculation leaves out thermal and zero-point expansion.", "The strongest bonds, judged by their lengths, form separate C₂₁H₁₄O₂N₂ groups, and the shortest contact between those is H–H at 2.22 Å. Between atoms other than H it is C–C at 3.23 Å.", "No moments survive from a start with parallel spins.", "The band gap is indirect, from the zone-boundary point k = (0.5, 0.5, 0) to the zone-boundary point k = (0.5, 0.5, 0.5). At their nearest, the two edges' k-points lie 0.29 Å⁻¹ apart. The least direct gap lies at a point near k = (0.49, 0.52, 0.31). Here k is in the reciprocal axes of the conventional cell.", "In our tests on crystals of molecules, so narrow a gap in r²SCAN+rVV10 was typically 25 to 40% narrower than HSE06's, which may itself be too narrow."]}, "run_times": {"relaxation_and_ground_state": ["The learned potential PET-MAD, first guess at the structure, which DFT may not use (78 atoms): 43 s on 4 vCPUs (Intel Xeon).", "r²SCAN+rVV10 single point, 2 runs (78 atoms, spin-polarised): 13 s (12 k-points) and 22 s (18 k-points) on 16 vCPUs.", "r²SCAN+rVV10 relaxation, 4 runs (78 atoms): from 15 s (18 k-points, 2 steps) to 42 s (12 k-points, 14 steps) on 16 vCPUs (AMD EPYC), summing to 2.1 min.", "r²SCAN+rVV10 single point with band energies, 4 runs (78 atoms, 18 k-points): from 20 s (bands at 15 k-points) to 56 s (bands at 59 k-points) on 16 vCPUs, summing to 2.7 min.", "Together these used 88 vCPU-minutes."]}}